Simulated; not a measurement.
{"formula": "Ti6GeSi2", "space_group": "P-62m", "property": "Bader charges", "method": {"name": "r²SCAN, with Bader's analysis of the density", "program": "our DFT code", "known_error": "In our tests on over 100 crystals, our DFT code's and VASP's mean charges of an element differed by 0.01 e in the median, and by about 0.3 e at most, in perchlorates, where our DFT code's match a calculation with all the electrons."}, "notes": ["Sites are numbered by element in the order of the structure's list, and are given only where an element's atoms differ by 0.05 e or more.", "A Bader charge is not an oxidation state: in a salt it's usually smaller, and in an alloy it also counts how the atoms share the space.", "Our own script averages the atoms' charges, and gives any maximum of the density on a bond between two like atoms of a non-metal or metalloid to those atoms.", "Electrons between the atoms, as in an electride, count as an atom's unless the density has a maximum there."], "structure": {"cell": {"a": 6.899, "c": 3.462}, "sites": [["Ti", "3f", 0.406, 0, 0], ["Ti", "3g", 0.7363, 0, 0.5], ["Ge", "1a", 0, 0, 0], ["Si", "2d", "1/3", "2/3", 0.5]], "relaxed_in": "r²SCAN", "starting_structure": "a calculated one from the Open Quantum Materials Database"}, "values": {"mean_charges_e": {"Ti": 1.04, "Ge": -2.15, "Si": -2.05}, "charges_of_unlike_sites_e": {"Ti1": 1.08, "Ti2": 1.0}, "mean_basin_volumes_Å3": {"Ti": 12.1, "Ge": 22.9, "Si": 23.8}}, "ground_state": {"method": "r²SCAN", "program": "our DFT code", "energy_above_hull_meV_per_atom": 25, "magnetic_order": "none"}, "run_times": {"this_property": ["Our DFT code, r²SCAN single point with Bader charges (9 atoms, 686 k-points): 23 s on 4 vCPUs (Intel Xeon)."]}}